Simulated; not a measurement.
{"formula": "LaNiAlN", "space_group": "P4/nmm", "property": "plasma frequency and Fermi velocity", "method": {"name": "r²SCAN", "program": "The DFT code and BoltzTraP2 26.3.1", "known_error": "In our tests on 28 metals, its plasma frequencies missed the measured ones by 13% in the median and were mostly too high, most of all in the magnets Fe and FeSn, at 1.7 and 2.6 times the measured."}, "notes": ["BoltzTraP2 interpolated the bands from 164 irreducible k-points. The sums over the Fermi surface are at 300 K, without spin–orbit coupling. The plasma frequency is Drude's, unscreened. All electrons are taken to have one mean free path λ, which isn't calculated. Correlations that make electrons heavier are left out."], "values": {"plasma_frequency_eV": 4.02, "rms_fermi_velocity_1e5_m_per_s": 5.24, "resistivity_times_mean_free_path_1e-16_ohm_m2": 16.7, "lowest_plasma_frequency_eV": 3.91, "highest_plasma_frequency_eV": 4.07, "resistivity_times_mean_free_path_along_best_axis_1e-16_ohm_m2": 16.4, "resistivity_times_mean_free_path_along_worst_axis_1e-16_ohm_m2": 17.3}, "structure": {"origin_choice": 2, "cell": {"a": 3.809, "c": 8.886}, "sites": [["La", "2c", 0.25, 0.25, 0.3536], ["Ni", "2a", 0.75, 0.25, 0], ["Al", "2c", 0.25, 0.25, 0.843], ["N", "2c", 0.25, 0.25, 0.6306]], "relaxed_in": "r²SCAN", "starting_structure": "a calculated one from the Alexandria database"}, "ground_state": {"method": "r²SCAN", "program": "dft", "energy_above_hull_meV_per_atom": 108, "magnetic_order": "none"}, "notes_on_the_results": {"notes": ["The plasma frequency is 4.07 eV in the ab plane and 3.91 along c, with a root mean square of 4.02. On their own k-mesh, these sums have 0.36 states per eV and atom at the Fermi level.", "The resistivity times λ is 16.4 × 10⁻¹⁶ Ω m² in the ab plane and 17.3 along c, with a harmonic mean of 16.7."]}, "run_times": {"this_property": ["r²SCAN single point with band energies, 2 runs (8 atoms, 384 k-points): 11 s (bands at 164 k-points) and 12 s (bands at 72 k-points) on 4 vCPUs (AMD EPYC).", "r²SCAN single point with band energies (8 atoms, 384 k-points, bands at 320 k-points): 7 s on 16 vCPUs (AMD EPYC).", "BoltzTraP2, band interpolation and Boltzmann transport, 2 runs (8 atoms, 5 bands): 4 s (72 irreducible k-points) and 5 s (164 irreducible k-points) on 4 vCPUs (AMD EPYC).", "Together these used 4.0 vCPU-minutes."]}}